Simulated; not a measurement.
{"formula": "Fe2P", "space_group": "Pnma", "property": "orbital make-up of the electronic states", "method": {"name": "r²SCAN, with Löwdin's projections of the states", "program": "our DFT code", "known_error": "In our tests on 61 crystals, our DFT code and VASP agreed within 0.05 eV on a centre and 1 point on a share nine times in ten, but another choice of orbitals often changes a share by 10 to 60% of itself, and typically moves a centre by 0.1 eV, or by 0.3 for an early metal's d and 0.7 for a metal's p."}, "notes": ["Our DFT code projects the states on free atoms' orbitals, made orthogonal by Löwdin's method, and our own script averages over energy, so counts and shares are approximate.", "A shell's centre is the mean energy of the middle 80% of its filled states, over all its element's atoms, and its marks are the means around their 10% and 90% points. Its count includes its share of the bonds, so a formally empty shell has one too.", "Energies are from the Fermi level, and states are counted down to −12 eV, or −17 for P 3p. A shell may have gaps between its marks, so its centre is a mean and needn't be a level. Weight in a distant band can pull a mark far out, and the centre too.", "Densities of states are of both spins, and are converged to about 5%, except beside narrow peaks and in dips. Those at the Fermi level are averaged over about 0.1 eV, so beside a steep edge they take in its tail.", "The rest of the states lies in shells that aren't named, such as most elements' outer s, or in no orbital, as between the atoms. Most metals' empty p shells aren't projected on, so their neighbours' counts and shares take in part of that weight.", "The remaining notes are on the crystal's structure and ground state.", "r²SCAN puts the magnetic metals Cr, Fe and Co too low in energy beside many of their compounds, so one that has been made can seem unstable, most of all where that element is among its competing phases.", "r²SCAN can give a metal moments that are too large, or that the real one lacks, and can choose the wrong order."], "structure": {"cell": {"a": 5.948, "b": 3.422, "c": 6.542}, "sites": [["Fe", "4c", 0.0226, 0.25, 0.1642], ["Fe", "4c", 0.146, 0.25, 0.5665], ["P", "4c", 0.278, 0.25, 0.8739]], "relaxed_in": "r²SCAN", "starting_structure": "a calculated one from the Materials Cloud three-dimensional crystals database, as copied in the data set Massive Atomic Diversity"}, "values": {"filled_shells": {"Fe 3d": {"electrons_per_atom": 6.9, "centre_eV": -2.6, "lower_mark_eV": -5.3, "upper_mark_eV": -0.7}, "P 3p": {"electrons_per_atom": 3.8, "centre_eV": -5.69, "lower_mark_eV": -7.7, "upper_mark_eV": -2.8}}, "states_at_the_fermi_level_per_eV_per_atom": 0.23, "mean_states_per_eV_per_atom_in_ranges_from_the_fermi_level": {"−1.5 to 0 eV": 0.98, "−0.3 to 0 eV": 0.34, "0 to 0.3 eV": 0.34, "0 to 1.5 eV": 0.82}, "shares_at_the_fermi_level_percent": {"Fe 3d": 89, "P 3p": 5, "the rest": 6}, "states_at_the_fermi_level_per_eV_per_atom_of_its_element": {"Fe 3d": 0.3, "P 3p": 0.034}}, "ground_state": {"method": "r²SCAN", "program": "our DFT code", "energy_above_hull_meV_per_atom": 7, "magnetic_order": "ferromagnetic"}, "notes_on_the_results": {"notes": ["Within 1.5 eV of the Fermi level the density of states, per eV and atom and averaged over about 0.1 eV, is highest (1.49) at −0.65 eV. Within 1.5 eV of the Fermi level it is lowest (0.23) at the Fermi level."]}, "run_times": {"this_property": ["Our DFT code, r²SCAN single point with density of states (12 atoms, 360 k-points, 2,090-point k-mesh for the density of states, spin-polarised): 71 s on 16 vCPUs (Intel Xeon)."]}}